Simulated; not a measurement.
{"material": "amorphous Hf₆₇Al₃₃ oxide", "nominal_atomic_percent": {"Al": 11.64, "Hf": 23.63, "O": 64.73}, "how_its_cells_were_made": "The learned potential PET-MAD-S 1.6 cooled 6 melts of about 102 atoms (starting temperature 4100 to 4400 K) at 90 to 98 K/ps, with its pressure corrected to DFT's, to 45% of their starting temperature, and then to 300 K in a few ps. VASP, in r²SCAN+rVV10 without spin, then relaxed each glass's atoms and volume at 0 K. Springs kept the hot anions from pairing. So fast a quench leaves more disorder than a real glass has, and the composition may really crystallise or unmix.", "cell": "Number 6 of 6. One cell's values scatter about the glass's.", "atoms_in_the_cell": {"Al": 12, "Hf": 24, "O": 66}, "structure": {"method": "A learned potential's quench, last relaxed in r²SCAN+rVV10 by our DFT code.", "cubic_cell_side_angstrom": 10.638, "positions_angstrom": {"Al": [[5.77, 3.12, 7.35], [1.56, 7.93, 3.43], [7.75, 5.95, 7.47], [9.7, 3.81, 1.84], [9.41, 5.53, 9.97], [6.82, 3.32, 10.09], [8.91, 1.85, 5.32], [6.81, 8.63, 0.83], [7.5, 4.22, 3.65], [7.12, 7.44, 4.59], [5.02, 5.7, 7.67], [9.64, 8.31, 9.91]], "Hf": [[9.84, 7.77, 6.9], [4.53, 2.19, 4.37], [2.33, 7.14, 6.31], [4.44, 5.98, 0.46], [4.64, 6.01, 4.17], [1.67, 6.34, 9.45], [2.36, 9.58, 0.58], [9.95, 4.92, 5.21], [2.51, 3.68, 6.76], [2.02, 4.76, 3.3], [4.96, 8.53, 8.47], [4.74, 9.61, 2.84], [8.99, 9.77, 3.85], [10.24, 0.65, 0.45], [2.54, 0.97, 8.53], [6.45, 0.08, 6.03], [1.02, 1.68, 3.19], [7.01, 1.44, 2.41], [2.78, 10.32, 5.77], [9.59, 6.98, 2.14], [9.92, 0.21, 7.42], [2.16, 2.97, 0.15], [10.02, 3.25, 8.39], [5.34, 0.64, 9.92]], "O": [[2.09, 5.47, 7.55], [2.45, 3.02, 2.14], [4.23, 6.23, 6.16], [0.21, 9.47, 10.55], [6.2, 9.37, 9.96], [1.25, 4.27, 5.26], [7.29, 9.12, 5.25], [0.19, 3.67, 3.21], [5.53, 7.48, 1.13], [2.82, 8.84, 2.5], [6.61, 1.78, 0.44], [4.27, 4.01, 7.62], [8.92, 0.38, 1.95], [0.27, 4.72, 9.45], [4.21, 10.33, 0.95], [3.56, 8.73, 6.92], [1.12, 0.28, 1.9], [6.24, 2.26, 8.76], [5.78, 4.65, 10.58], [3.5, 9.97, 9.29], [8.28, 6.76, 5.95], [9.69, 1.31, 9.17], [1.0, 7.68, 7.93], [5.58, 10.42, 7.8], [8.18, 7.93, 3.25], [2.61, 6.61, 4.3], [2.54, 1.2, 4.31], [5.8, 2.11, 5.93], [1.56, 0.94, 10.27], [3.28, 1.66, 6.74], [3.79, 2.03, 9.91], [4.66, 10.46, 4.92], [3.63, 3.99, 4.68], [5.04, 1.03, 2.83], [5.35, 7.88, 3.97], [10.59, 6.93, 10.49], [8.43, 3.49, 4.98], [8.46, 8.1, 0.6], [9.01, 5.46, 3.48], [9.35, 4.76, 7.14], [8.42, 3.94, 9.58], [0.08, 2.7, 0.83], [8.18, 3.14, 2.29], [8.81, 6.71, 8.72], [9.32, 9.2, 8.4], [1.54, 2.83, 8.43], [0.3, 6.72, 5.58], [4.13, 6.6, 9.0], [0.9, 6.33, 2.59], [3.84, 5.45, 2.36], [6.63, 9.85, 2.11], [10.57, 8.64, 3.02], [10.17, 0.97, 4.32], [9.81, 9.43, 5.81], [7.66, 0.84, 4.29], [2.62, 7.65, 0.08], [1.81, 8.84, 5.0], [2.68, 4.87, 10.55], [10.23, 2.23, 6.63], [6.6, 5.68, 4.26], [6.05, 3.16, 3.44], [9.19, 5.27, 1.03], [1.32, 10.6, 7.27], [8.17, 0.9, 6.71], [6.26, 7.15, 7.74], [6.56, 4.69, 7.39]]}}, "density": {"method": "The volume that VASP's r²SCAN+rVV10 gave after the learned potential's quench.", "known_error": "It was 4% from the measured density (root mean square) in 45 oxide glasses and dense films.", "g_per_cm3": 7.81}, "thermal_conductivity": {"method": "Calculated by the harmonic theory of Allen and Feldman, in r²SCAN+rVV10 without spin, by our plane-wave PAW DFT code. That relaxed the cell's atoms again at its volume, to 0.003 eV/Å, and found its force constants by perturbation theory, at 500 eV and Γ. They were interpolated to 4×4×4 wavevectors, with the long-ranged forces of the Born charges. A mode's diffusivity sums its couplings to the others by the heat flux, and we gave that sum's delta function a Gaussian's standard deviation of 1.2 meV, which is four spacings of the lower half of the modes. The modes have Bose–Einstein statistics, and the structure is frozen at every temperature. Anharmonicity, the long free paths of sound waves, any electrons' heat and a film's interfaces are left out.", "known_error": "It usually reads low, and it failed its check on films. For about 55 bulk oxide glasses at room temperature, it gave a median 0.8 of the measured value, and 0.65 to 1.1 for eight in ten. About a quarter of those were measured as diffusivities, which we multiplied by our own heat capacities. For 19 oxide and nitride films the median was 0.8 too, but that range was 0.5 to 1.6, and it predicted the changes between one laboratory's films no better than assuming none. In–Zn and In–Ga–Zn oxides read 0.45 to 0.75, and no oxide of Hf or Zr could be checked. Other temperatures are nearly unchecked, and the cold values can be much lower still, as Si₃N₄'s was at 100 K.", "at_300_k_w_per_m_k": 0.872, "along_x_y_and_z_at_300_k_w_per_m_k": [0.801, 0.934, 0.881], "by_temperature_w_per_m_k": {"100 K": 0.383, "150 K": 0.557, "200 K": 0.694, "250 K": 0.797, "300 K": 0.872, "400 K": 0.969, "500 K": 1.02, "600 K": 1.06}}, "dielectric_response": {"method": "Perturbation theory in r²SCAN+rVV10 by our DFT code, on a shifted 2×2×2 mesh, with the ions' part from the harmonic modes at Γ. One soft mode can dominate that part in a cell.", "known_error": "These weren't themselves checked against measurements. In 356 oxide cells both constants were a median 2% above those of a method in VASP, whose static constant erred by about 25% against measured oxides. That one was 1.6 to 1.8 times too high for five of nine films with much La or Zr, and only 0.4 to 0.6 of the four highest measured constants, those of Nb₂O₅, SrTa₂O₆, LaLuO₃ and a bismuth borate.", "electronic_dielectric_constant": 3.94, "static_dielectric_constant": 16.3, "mean_born_charges_e": {"Al": 3.06, "Hf": 4.88, "O": -2.33}}, "run_times": ["r²SCAN+rVV10 relaxation, perturbation theory with a field and Allen–Feldman sums in our DFT code (102 atoms): 538 s on 16 vCPUs (AMD EPYC)."]}